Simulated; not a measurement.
{"film": "Ir", "face": "Ir(100)", "precursor": "Ir(acac)3", "co_reactants": ["N2H4"], "abbreviations": {"Hacac": "acetylacetone (enol), C5H8O2", "acac": "acetylacetonate, C5H7O2"}, "about": "A calculated cycle of thermal atomic layer deposition (ALD), in growth on one face of the film itself, so it says nothing of nucleation on another material. Its values are calculated, and use a measurement only where they say so. The precursor and the process may never have been tried, and volatility wasn't calculated. * marks an adsorbed species, (g) a gas and (s) a solid. Formulas show which atoms are joined, and no multiple bonds.", "caveat": "In rev-vdW-DF2's tests of this slab with Cl, CO and an adatom, a finer k-mesh than the energies' moved an energy of adsorption by up to 0.009 eV (0.5%), a wider cell (where the site was the same) by 0.02 eV (0.9%), and more held layers by 0.06 eV (3.3%), where the percentages are of those energies' mean size. This face is as it was cut. A real clean Ir(100) takes on a denser, nearly hexagonal top layer, which many adsorbates undo, and which wasn't calculated.", "series": ["Thermal ALD on Ir(100) with N2H4, in which the metal's precursor changes", "Thermal ALD on Ir(100) from Ir(acac)3, in which the co-reactant changes", "Thermal ALD from Ir(acac)3 and N2H4, in which the film or its face changes"], "conditions": "Ir(acac)3 at 10 Pa for 2 s, then N2H4 at 100 Pa for 10 s, each followed by 5 s in vacuum.", "method": {"slab": "The slab was cut from the crystal at rev-vdW-DF2's lattice (a = 3.859 Å), and is 7.7 Å thick, with its lowest 60% of atoms held. In rev-vdW-DF2 its surface energy is 22% above that of the lowest face that was tried, (111).", "dft": "Plane-wave PAW DFT in our DFT code. Each adsorbed fragment and each step was calculated alone on a slab about 11 to 14 Å wide. Learned potentials proposed poses and paths, and rev-vdW-DF2 gave the structures and the adsorbates' harmonic vibrations. r²SCAN+rVV10, optB88-vdW and RPBE are single points on those. optB88-vdW is close kin to rev-vdW-DF2, so their agreement shows little. RPBE has no dispersion, and can leave a molecule unbound on those structures, which acts as a false barrier to its landing, so its kinetics means little for bulky precursors.", "network": "The steps were listed by rule: the loss of each ligand, the scissions of small fragments, chosen transfers of H and of ligands, and the ways to volatile products. A step outside that list may be faster. A metal complex or silane that any of our cycles doses is taken only in the pose in which it lands, even where a step makes it on the face. Some have a form that is lower by 0.2 to about 2 eV, so such a step can be far too slow. A larger ligand breaks down only by the one or two routes that a rough search with the learned potential PET-MAD found easiest, and takes H in one order. That choice matters: for one Ru precursor, adding other cycles' carbon fragments cut the growth 7 to 600 times, and the precursor's own deposition thousands of times.", "rates": "Harmonic transition-state theory, on the adsorbates' own modes less a saddle's lowest, with those under 50 cm⁻¹ raised to that, and ideal gases with their full entropy. There's no tunnelling, and equivalent paths count once. Diffusion and a molecule's landing in its adsorbed state are assumed to have no barrier. An atom joins or leaves a solid, with no barrier, as a bare adatom. On a flat face a lone one usually lies well above the solid, so the last ligand may leave more easily at a real step or island. A metal atom can also do so with one of the face's O, as at a kink, and in a further run with one halogen. Either can give etching, which may or may not be real. Where DFT's layers of a compound film's own elements, or of Al or Zn, gather into islands, atoms also pass straight between those and the solids, which can speed etching as well as growth, though a step's values are a lone adatom's. Other atoms first have to leave theirs.", "simulation": "Our own mean-field rate equations, with 15 sites a nm² and nothing fitted to measurements, ran from the clean face for up to 100 cycles. Residues can go on building up for thousands, so even a growth that isn't marked as still changing may later fall, or stop. By-products never return, one with a metal, Si or B but no C or H leaves no faster than its vapour pressure in that functional allows (where it isn't also a reactant, and the calculated solids and 100 Pa of O2 can make it up; RPBE's is often many powers of ten above the others', and can give false etching), and the face keeps its structure. In a cycle, residues stay on top and block the face, and a solid that their chemical potentials favour is only noted. The precursor was also run by itself, on the steps that all its cycles on this face share, and once more with its metal's carbides, nitrides, oxides and phosphides free to grow and one atomic layer of the film within reach. Any carbon of its own can also become graphite, with no barrier, in a third such run, and in no other. In those three its own O, and its N except on a nitride, are crowded as its other fragments are. No other solid has a surface of its own, so the model can miss the growth of an oxide that ends a real window. The cycles ended sooner only where they repeated exactly, or were very slow to integrate. Any others are marked as still changing if their deposit varied by over 5% plus 0.005 atoms a nm² in the last 30, unless they swing. A swing's mean can depend on the time steps. Bare foreign adatoms that are under 1e-20 a site name no solid, unless the face also holds islands of them, or bare carbon chains.", "crowding": "A fragment's binding weakens as in DFT's layers of it, or of one with the same two or more atoms other than H, and steeply beyond the densest, which a small cell can make too sharp for a large ligand. Any other, and NH3, is raised by the layer's spreading pressure times its van der Waals footprint, and if it's volatile by at most its binding. Any attraction in DFT's layers is left out, unless single atoms gather into islands. A gas with a calculated vapour pressure counts as volatile above 1e-4 Pa, a sharp switch that can itself start or stop the growth. Only this cycle's own layers lend their curves, so another cycle on this face may crowd the same fragment differently. A molecule that may lie on top of the layer takes almost no room, so one that evaporates slowly can pile up past a layer. A metal complex's saddle is raised as its reactants are, and any other by the mean of its two sides. There are no hydrogen bonds between unlike species, so NH3 and H2O are hindered too much. In 5678 of our rev-vdW-DF2 calculations of a fragment or a saddle in a layer of another, made after this rule was chosen, the mean rise was 0.52 eV, and 0.80 eV by this rule, whose mean error was 0.50 eV (77% of the rises' mean size). 40% of those layers were of O, CO, Cl or F, and 75% on pure metals. A full layer can jam, since a step's products need their whole size in it, which can give a false lack of growth. Growth can be very sensitive to those sizes: making one residue 7% smaller cut one cycle's a hundredfold, and giving fragments that differ only in H their own sizes, in place of one, moved some onsets by over 200 K, in several functionals alike. The model also assumes that H crowds only H, that bare metal atoms crowd only each other, that a co-reactant's own O, N, halogen, Si, B, Al or Zn species crowd only each other (but for O beside a halide or oxide precursor), and that all the rest crowd each other. In DFT's layers those groups do crowd each other. The assumption stands in for a real layer's defects and for reactions on top of it, so the groups' amounts can add up to more than a real face holds. One further run has a single group. Where a layer was calculated in two cells, and its lone fragment binds more strongly in the wider one than in the narrower, that gain is left out, as is any smaller repulsion."}, "checks_against_measurements": ["This model missed our pass mark against published processes (70% of each outcome right, and temperatures within 50 K, better than guessing their median and 75% in order). So did an earlier version, whose cases guided its changes. It ran at its own doses, on flat faces, and is fitted to no case, but wasn't built blind to any. Growth counted, self-limited or not, at any temperature that the paper tried, unless one foreign solid stayed favoured. The figures are rev-vdW-DF2's. Its new cases are too few for a pass. Of 6 processes that grew the metal, it grew it in 3, but all of those are just old cases with one more dose. In 6 that grew an oxide or a nitride, it grew no metal, but nothing else either. For 7 precursors, its temperatures of decomposition were a mean 219 K from the published ones (42% of the absolute temperature; +162 K with its sign), or 120 K (23%; +40 K) if their carbon can become graphite, against 85 K for guessing their median. Many of the published ones are only upper bounds, and one is disputed. On the old cases, which are no test of the changes, it grew the metal in 19 of the 24 that did (RPBE in 4, and rev-vdW-DF2 in 2 if every adsorbate crowds every other), and wrongly in 3 of the 11 that didn't. It was off by 78 K (16%; +58 K) in 18 lowest reported temperatures of growth, against 47 K for guessing, and by 267 K (50%; +255 K) in 8 of decomposition, or 126 K (24%; +37 K) with graphite, against 86 K. Temperatures outside 50 to 650 °C count as those ends, and without graphite 9 of the 15 precursors didn't decompose below 650 °C. Most of the processes that grew the metal burn the ligands of Ru, Rh or Ir, and none confirms the model's growth from a chloride, or of a silicide or an aluminide.", "The model also missed our pass mark on published processes for Co, Cu, Ni, Pt, W and four nitrides, with no silicide or aluminide among them. They were listed beforehand, but the model was then changed after runs on closely related cycles, and a few weren't calculated. In rev-vdW-DF2 it grew the metal in 13 of 15 that did (7 if every adsorbate crowds every other, and 4 in RPBE), though two of those were only a Cu precursor's own decomposition. The count stayed at 13 until more of nitrogen's steps were added, which made it 14, but that came after these results had been seen, so the gain is no test. It grew the metal in just 2 of 12 more that had been set aside as poorer tests. It grew a conducting nitride in 2 of 10 that did, and only from 450 °C. Of 28 that gave an oxide, another nitride or nothing, it wrongly grew the conductor in 11 (4 with that crowding), and nothing in 14. With O₂ or O₃ as the only co-reactant, all 12 processes of Co, Cu, Ni and W really gave oxides, but it gave the metal in 7. It was off by a mean 122 K (23% of the absolute temperature; +89 K with its sign) in 11 lowest reported temperatures of growth, most of all on the nitrides, against 79 K for guessing their median. In 11 temperatures of decomposition, many only bounds and none on Cu or Ni, it was off by 264 K (51%; +264 K), or 135 K (26%; +84 K) with graphite, against 66 K. Those figures count as 650 °C the 2 that didn't grow below that, and the 7 that didn't decompose (1 with graphite).", "Against the tabulated enthalpies of 26 whole reactions of 12 precursors (halides, carbonyls and RuO₄), for each molecule of precursor, the mean absolute error was 1.57 eV (47% of the mean size) in rev-vdW-DF2, 1.59 (47%) in r²SCAN+rVV10, 1.94 (57%) in optB88-vdW and 1.76 (52%) in RPBE. Every one was too far uphill in every method, so the methods' spread doesn't show this error. VASP repeated three of them in all but RPBE, and was a further 0.05 to 0.36 eV uphill (2% to 13% of the error). In rev-vdW-DF2, 93 differences between them of over 0.3 eV (5.1 on average) were 15% off, and 95% had the right sign. So rev-vdW-DF2 missed our pass mark (0.5 eV and 15%). For 3 that burn two precursors' ligands, the mean absolute error was 5.53 eV (8.9% of the mean size) in rev-vdW-DF2, 4.46 (7.1%) in r²SCAN+rVV10, 5.67 (9.1%) in optB88-vdW and 4.88 (7.8%) in RPBE. So rev-vdW-DF2 missed our pass mark (the same).", "Against 15 barriers of small molecules on Ru, Rh, Ir and NiAl, derived from measurements (three are those of functionals that match molecular beams, one of them RPBE), the mean absolute error was 0.41 eV (46% of the mean size) in rev-vdW-DF2, 0.50 (55%) in r²SCAN+rVV10, 0.35 (39%) in optB88-vdW and 0.16 (18%) in RPBE. On average rev-vdW-DF2 put the 7 from the gas 0.56 eV (77%) too low, the 5 splittings on the surface 0.29 eV (31%) too low and the 3 recombinations 0.28 eV (22%) too high. In rev-vdW-DF2, 29 differences between them of over 0.2 eV (0.87 on average) were 58% off, and 86% had the right sign. So rev-vdW-DF2 missed our pass mark (0.2 eV and 25%, with differences under 50% off and 85% right in sign). RPBE met it. Trends between faces are barely tested. No measured case had a halogen, a precursor or a large ligand, or was on Mo or a silicide.", "Against 9 binding energies of H, O and small molecules on Ru, Rh and Ir, derived from measurements, the mean absolute error was 0.33 eV (29% of the mean size) in rev-vdW-DF2, 0.49 (43%) in r²SCAN+rVV10, 0.33 (29%) in optB88-vdW and 0.29 (25%) in RPBE. In rev-vdW-DF2, all of them were too strong. RPBE's error is mostly that of NH₃ and two alkanes, which it binds too weakly or not at all. In rev-vdW-DF2, 7 differences between them of over 0.2 eV (0.61 on average) were 25% off, and 100% had the right sign. So rev-vdW-DF2 missed our pass mark (0.2 eV and 25%, with differences under 50% off and 85% right in sign). Trends between faces are barely tested. No measured case had a halogen, a precursor or a large ligand, or was on Mo or a compound."], "this_network": {"fragments": 78, "steps": {"with a saddle": 111, "with no saddle on their lowest proposed path": 3, "with an estimated top": 2, "dropped, since a fragment of theirs falls apart by itself": 1, "left out for want of a value": 1}, "layers": 17, "left_out": ["C2H5* → CH3* + CH2*"]}, "how_steps_are_given": "Each functional's list is the reaction energy and the barrier (electronic, in eV), and log10 of the rate constant per second at 200, 300 and 400 °C. All are for the bare face, and count from reactants that lie apart, so crowding changes them. A rate is the constant times each reactant's coverage, and a landing's is for one site at its dose's pressure. The bonds and the prefactor are rev-vdW-DF2's, and the prefactor goes with the electronic barrier at 300 °C. The lists of fastest steps rank only scissions, chosen transfers and desorption, and not additions or most other reverse steps, which may be faster.", "cycle": {"simulation": "rev-vdW-DF2's at 375 °C", "outcome": "self-limited growth", "its last cycle's balance for each Ir atom, to two figures, without traces but with side reactions, which an endless supply of gas can make huge": "Ir(acac)3(g) + 4.8e+07 N2H4(g) → Ir(s) + 0.37 CO2(g) + 11 HCN(g) + 3.9 CO(g) + 4.1e+07 H2(g) + 3e+07 N2(g) + 0.1 CH4(g) + 3.7e+07 NH3(g) + 1.3 H2O(g)", "route": "One closed route along that cycle's net flows, for one unit of Ir. Others run beside it, so its net reaction needn't be the balance.", "net": {"reaction": "Ir(acac)3(g) + 9/2 N2H4(g) → Ir(s) + 9 HCN(g) + 6 CO(g) + 15 H2(g)", "electronic energy, and free energy at 200, 300 and 400 °C with each gas at 1 bar, in eV": {"rev-vdW-DF2": [19.59, -1.37, -4.84, -8.34], "r²SCAN+rVV10": [22.15, 1.19, -2.28, -5.78], "optB88-vdW": [18.51, -2.45, -5.92, -9.42], "RPBE": [15.84, -5.12, -8.59, -12.09]}, "agreement": "The functionals agree on the sign at 300 °C, where they differ by up to 6.31 eV, or 117% of its mean size.", "by_other_methods": {"about": "Enthalpy at 298 K, partly from measurement. The gases and the solid's free atoms are in each method, in Gaussians, with rev-vdW-DF2's vibrations. The atoms condense by their elements' measured enthalpies of sublimation (CRC Handbook, 2000), and a compound forms from its elements in rev-vdW-DF2. It has no spin–orbit coupling, whose lowering of a heavy atom would put deposition further downhill. No rate or simulation uses it. Against the tabulated enthalpies of 12 reductions of gaseous halides and oxides by H₂, the mean absolute error was 0.46 eV (20% of the mean size) in ωB97M-V, 0.55 (23%) in ωB97M(2) and 0.35 (15%) in CCSD(T). So ωB97M-V missed our pass mark (0.5 eV and 15%). On the 26 reactions by which the slabs' methods were checked, the mean absolute error was 0.72 eV (21% of the mean size) in ωB97M-V, 0.85 (25%) in ωB97M(2) and 0.32 (9.4%) in CCSD(T). On the 3 that burn ligands, the mean absolute error was 1.68 eV (2.7% of the mean size) in ωB97M-V, 1.68 (2.7%) in ωB97M(2) and 0.32 (2.1%) in CCSD(T) (on the 1 that gave a value). No scored case had Rh or Ir.", "enthalpy_at_25_°C_eV": {"ωB97M-V": 13.67, "ωB97M(2)": 13.1}}}, "doses": [{"dose": "Ir(acac)3", "sum": "Ir(acac)3(g) → Ir(s) + 6 CO(g) + 21/2 H2(g) + 9 C*", "steps": [{"step": "Ir(acac)3(g) → Ir(acac)3*", "rev-vdW-DF2": [-3.12, 0.0, 3.6, 3.5, 3.5], "r²SCAN+rVV10": [-3.92, 0.0, 3.6, 3.5, 3.5], "optB88-vdW": [-3.13, 0.0, 3.6, 3.5, 3.5], "RPBE": [0.43, 0.43, -10.4, -9.6, -9.0]}, {"step": "Ir(acac)3* → Ir(CH3C(O)CHC(CH2)O)(acac)2* + H*", "rev-vdW-DF2": [-2.02, 0.67, 7.1, 8.1, 8.8], "r²SCAN+rVV10": [-2.46, 0.62, 7.6, 8.5, 9.2], "optB88-vdW": [-1.78, 0.75, 6.2, 7.4, 8.2], "RPBE": [-0.5, 0.72, 6.5, 7.7, 8.5], "bonds_at_the_saddle": "C–H 1.31 Å", "log10_prefactor": 14.0}, {"step": "Ir(CH3C(O)CHC(CH2)O)(acac)2* → Ir(acac)2* + CH3C(O)CHC(CH2)O*", "rev-vdW-DF2": [-0.87, 1.13, 4.4, 6.4, 7.7], "r²SCAN+rVV10": [-0.88, 1.3, 2.6, 4.9, 6.4], "optB88-vdW": [-0.75, 1.12, 4.5, 6.4, 7.7], "RPBE": [-1.02, 0.52, 10.9, 11.7, 12.2], "bonds_at_the_saddle": "Ir–O 2.79 Å", "log10_prefactor": 16.3}, {"step": "Ir(acac)2* → Ir(acac)* + acac*", "rev-vdW-DF2": [-0.37, 0.77, 4.5, 6.0, 7.0], "r²SCAN+rVV10": [-0.44, 0.76, 4.7, 6.1, 7.1], "optB88-vdW": [-0.29, 0.76, 4.7, 6.1, 7.1], "RPBE": [-0.34, 0.78, 4.5, 6.0, 7.0], "bonds_at_the_saddle": "Ir–O 2.44 Å", "log10_prefactor": 12.8}, {"step": "Ir(acac)* → Ir(CH3C(O)CHC(CH2)O)* + H*", "rev-vdW-DF2": [-0.5, 0.59, 7.9, 8.8, 9.4], "r²SCAN+rVV10": [-0.65, 8.1, 9.0, 9.5], "optB88-vdW": [-0.48, 0.68, 7.0, 8.0, 8.7], "RPBE": [-0.4, 0.7, 6.7, 7.8, 8.6], "bonds_at_the_saddle": "C–H 1.44 Å", "log10_prefactor": 14.0}, {"step": "Ir(CH3C(O)CHC(CH2)O)* → Ir* + CH3C(O)CHC(CH2)O*", "rev-vdW-DF2": [0.03, 0.71, 5.3, 6.6, 7.5], "r²SCAN+rVV10": [0.0, 0.73, 5.0, 6.3, 7.3], "optB88-vdW": [0.08, 0.69, 5.4, 6.7, 7.6], "RPBE": [0.24, 0.73, 5.0, 6.3, 7.3], "bonds_at_the_saddle": "Ir–O 3.24 Å", "log10_prefactor": 12.8}, {"step": "CH3C(O)CHC(CH2)O* → CH2C(O)CHC(CH2)O* + H*", "times": "2", "rev-vdW-DF2": [-0.48, 0.58, 8.0, 8.9, 9.6], "r²SCAN+rVV10": [-0.62, 0.52, 8.6, 9.4, 10.0], "optB88-vdW": [-0.43, 0.65, 7.3, 8.4, 9.1], "RPBE": [-0.36, 0.66, 7.2, 8.2, 9.0], "bonds_at_the_saddle": "C–H 1.30 Å", "log10_prefactor": 14.1}, {"step": "CH2C(O)CHC(CH2)O* → CH2C(O)CHC(CH)O* + H*", "times": "2", "rev-vdW-DF2": [-0.07, 0.61, 7.9, 8.8, 9.5], "r²SCAN+rVV10": [-0.11, 0.63, 7.7, 8.7, 9.4], "optB88-vdW": [0.02, 0.7, 6.9, 8.0, 8.8], "RPBE": [-0.08, 0.6, 8.0, 8.9, 9.5], "bonds_at_the_saddle": "C–H 1.48 Å", "log10_prefactor": 14.2}, {"step": "acac* → CH3C(CH)O* + CH3CO*", "rev-vdW-DF2": [-0.74, 0.41, 9.0, 9.8, 10.3], "r²SCAN+rVV10": [-0.91, 0.4, 9.1, 9.8, 10.4], "optB88-vdW": [-0.71, 0.41, 9.0, 9.7, 10.3], "RPBE": [-0.7, 0.35, 9.7, 10.3, 10.8], "bonds_at_the_saddle": "C–C 1.95 Å", "log10_prefactor": 13.4}, {"step": "CH2C(O)CHC(CH)O* → CHC(O)CHC(CH)O* + H*", "times": "2", "rev-vdW-DF2": [-0.12, 0.56, 8.4, 9.2, 9.8], "r²SCAN+rVV10": [-0.15, 0.59, 8.1, 9.0, 9.6], "optB88-vdW": [-0.04, 0.66, 7.4, 8.4, 9.1], "RPBE": [-0.14, 0.55, 8.6, 9.4, 9.9], "bonds_at_the_saddle": "C–H 1.48 Å", "log10_prefactor": 14.2}, {"step": "CHC(O)CHC(CH)O* → CHC(O)CC(CH)O* + H*", "times": "2", "note": "Its lowest proposed path had no saddle. Any further barrier is the height of a pose on that path over the lowest one.", "rev-vdW-DF2": [-0.39, 9.4, 10.3, 10.9], "r²SCAN+rVV10": [-0.35, 0.65, 8.4, 9.5, 10.3], "optB88-vdW": [-0.41, 0.55, 9.5, 10.4, 11.0], "RPBE": [-0.75, 0.19, 13.0, 13.1, 13.1], "log10_prefactor": 15.2}, {"step": "CHC(O)CC(CH)O* → CHC(O)CCO* + CH*", "times": "2", "rev-vdW-DF2": [-0.16, 0.84, 5.0, 6.5, 7.6], "r²SCAN+rVV10": [-0.24, 0.83, 5.1, 6.6, 7.6], "optB88-vdW": [-0.07, 5.2, 6.7, 7.7], "RPBE": [-0.16, 0.84, 4.9, 6.5, 7.5], "bonds_at_the_saddle": "C–C 2.19 Å", "log10_prefactor": 13.9}, {"step": "CHC(O)CCO* → CHC(C)O* + CO*", "times": "2", "rev-vdW-DF2": [-0.79, 0.41, 9.1, 9.9, 10.4], "r²SCAN+rVV10": [-0.94, 0.37, 9.5, 10.2, 10.7], "optB88-vdW": [-0.84, 0.41, 9.2, 9.9, 10.4], "RPBE": [-0.95, 0.41, 9.1, 9.8, 10.4], "bonds_at_the_saddle": "C–C 1.88 Å", "log10_prefactor": 13.5}, {"step": "CH3C(CH)O* → CH3CCH* + O*", "rev-vdW-DF2": [-0.37, 0.93, 3.8, 5.5, 6.6], "r²SCAN+rVV10": [-0.31, 1.01, 2.9, 4.7, 6.0], "optB88-vdW": [-0.35, 0.95, 3.6, 5.3, 6.4], "RPBE": [-0.37, 0.98, 3.3, 5.0, 6.2], "bonds_at_the_saddle": "C–O 1.92 Å", "log10_prefactor": 13.6}, {"step": "CHC(C)O* → CCO* + CH*", "times": "2", "rev-vdW-DF2": [-1.02, 0.78, 5.9, 7.3, 8.3], "r²SCAN+rVV10": [-1.13, 5.5, 7.0, 8.0], "optB88-vdW": [-0.9, 0.75, 6.2, 7.6, 8.5], "RPBE": [-0.99, 0.79, 5.8, 7.2, 8.2], "bonds_at_the_saddle": "C–C 2.17 Å", "log10_prefactor": 14.2}, {"step": "CH3CCH* → CH2CCH* + H*", "rev-vdW-DF2": [-0.16, 0.63, 7.1, 8.1, 8.8], "r²SCAN+rVV10": [-0.28, 7.8, 8.7, 9.3], "optB88-vdW": [-0.09, 0.72, 6.2, 7.4, 8.2], "RPBE": [0.02, 0.78, 5.5, 6.8, 7.7], "bonds_at_the_saddle": "C–H 1.45 Å", "log10_prefactor": 13.7}, {"step": "CH2CCH* → CHCCH* + H*", "rev-vdW-DF2": [0.34, 1.22, 1.9, 3.9, 5.3], "r²SCAN+rVV10": [0.24, 1.21, 2.0, 4.0, 5.4], "optB88-vdW": [0.42, 1.32, 0.8, 3.0, 4.5], "RPBE": [0.43, 1.31, 1.0, 3.1, 4.7], "bonds_at_the_saddle": "C–H 1.34 Å", "log10_prefactor": 14.6}, {"step": "CH3CO* → CH3C* + O*", "rev-vdW-DF2": [-0.1, 0.56, 7.4, 8.4, 9.1], "r²SCAN+rVV10": [-0.14, 0.6, 7.0, 8.0, 8.8], "optB88-vdW": [-0.07, 0.53, 7.7, 8.7, 9.4], "RPBE": [-0.12, 0.56, 7.5, 8.5, 9.2], "bonds_at_the_saddle": "C–O 1.99 Å", "log10_prefactor": 13.3}, {"step": "CHCCH* → CHC* + CH*", "rev-vdW-DF2": [-0.79, 0.97, 3.1, 4.8, 6.1], "r²SCAN+rVV10": [-0.91, 1.0, 2.8, 4.5, 5.8], "optB88-vdW": [-0.72, 1.04, 2.4, 4.2, 5.5], "RPBE": [-0.77, 1.0, 2.7, 4.5, 5.8], "bonds_at_the_saddle": "C–C 1.75 Å", "log10_prefactor": 13.3}, {"step": "CCO* → CO* + C*", "times": "2", "rev-vdW-DF2": [-0.96, 0.61, 6.7, 7.8, 8.5], "r²SCAN+rVV10": [-1.12, 0.61, 6.7, 7.8, 8.5], "optB88-vdW": [-0.95, 0.65, 6.3, 7.4, 8.2], "RPBE": [-1.0, 0.6, 6.8, 7.8, 8.5], "bonds_at_the_saddle": "C–C 1.79 Å", "log10_prefactor": 13.1}, {"step": "CH3C* → CH2C* + H*", "rev-vdW-DF2": [0.09, 0.8, 4.9, 6.2, 7.1], "r²SCAN+rVV10": [0.0, 0.78, 5.2, 6.5, 7.3], "optB88-vdW": [0.16, 0.87, 4.2, 5.6, 6.7], "RPBE": [0.24, 0.92, 3.7, 5.2, 6.2], "bonds_at_the_saddle": "C–H 1.53 Å", "log10_prefactor": 13.3}, {"step": "CH2C* → CHC* + H*", "rev-vdW-DF2": [-0.34, 0.41, 9.7, 10.2, 10.6], "r²SCAN+rVV10": [-0.43, 0.37, 10.1, 10.6, 10.9], "optB88-vdW": [-0.3, 0.44, 9.3, 9.9, 10.4], "RPBE": [-0.23, 0.5, 8.7, 9.5, 10.0], "bonds_at_the_saddle": "C–H 1.44 Å", "log10_prefactor": 13.8}, {"step": "CHC* → CH* + C*", "times": "2", "rev-vdW-DF2": [-0.58, 1.35, -0.8, 1.6, 3.3], "r²SCAN+rVV10": [-0.71, 1.35, -0.9, 1.6, 3.3], "optB88-vdW": [-0.47, 1.4, -1.4, 1.1, 2.9], "RPBE": [-0.56, 1.35, -0.8, 1.6, 3.3], "bonds_at_the_saddle": "C–C 1.95 Å", "log10_prefactor": 13.5}, {"step": "CH* → C* + H*", "times": "5", "rev-vdW-DF2": [0.09, 1.03, 3.5, 5.2, 6.5], "r²SCAN+rVV10": [0.01, 1.06, 3.3, 5.0, 6.3], "optB88-vdW": [0.13, 1.09, 2.9, 4.8, 6.1], "RPBE": [0.14, 1.08, 3.0, 4.8, 6.1], "bonds_at_the_saddle": "C–H 1.46 Å", "log10_prefactor": 14.3}, {"step": "CH* + O* → HCO*", "times": "2", "rev-vdW-DF2": [0.26, 0.91, 2.9, 4.6, 5.8], "r²SCAN+rVV10": [0.32, 1.0, 1.9, 3.8, 5.1], "optB88-vdW": [0.23, 0.84, 3.7, 5.2, 6.3], "RPBE": [0.28, 0.93, 2.7, 4.4, 5.7], "bonds_at_the_saddle": "C–O 1.99 Å", "log10_prefactor": 12.6}, {"step": "HCO* → CO* + H*", "times": "2", "rev-vdW-DF2": [-0.87, 0.71, 7.1, 8.4, 9.3], "r²SCAN+rVV10": [-0.95, 0.84, 5.7, 7.2, 8.3], "optB88-vdW": [-0.91, 0.65, 7.7, 8.9, 9.7], "RPBE": [-1.19, 0.41, 10.3, 11.0, 11.5], "bonds_at_the_saddle": "C–H 1.17 Å", "log10_prefactor": 14.6}, {"step": "CO* → CO(g)", "times": "6", "rev-vdW-DF2": [2.24, 2.24, -7.5, -3.5, -0.7], "r²SCAN+rVV10": [2.48, 2.48, -10.0, -5.6, -2.5], "optB88-vdW": [2.2, 2.2, -7.1, -3.2, -0.4], "RPBE": [1.87, 1.87, -3.6, -0.3, 2.0], "log10_prefactor": 16.2}, {"step": "2 H* → H2*, with no saddle by assumption", "times": "21/2", "note": "Many starts of H2* fell apart as they relaxed on the learned potential PET-MAD, so the simulation lets it split and rejoin with no saddle, beside any path that has one. DFT didn't test that.", "reaction_energy_eV": {"rev-vdW-DF2": 1.24, "r²SCAN+rVV10": 1.51, "optB88-vdW": 1.13, "RPBE": 1.04}}, {"step": "H2* → H2(g)", "times": "21/2", "rev-vdW-DF2": [0.05, 0.05, 11.7, 11.6, 11.6], "r²SCAN+rVV10": [0.07, 0.07, 11.5, 11.5, 11.4], "optB88-vdW": [0.06, 0.06, 11.5, 11.5, 11.5], "RPBE": [-0.03, 0.0, 12.6, 12.3, 12.2], "log10_prefactor": 12.1}, {"step": "Ir* → Ir(s)", "reaction_energy_eV": {"rev-vdW-DF2": -0.85, "r²SCAN+rVV10": -0.91, "optB88-vdW": -0.74, "RPBE": -0.7}}]}, {"dose": "N2H4", "sum": "9/2 N2H4(g) + 9 C* → 9 HCN(g) + 9/2 H2(g)", "steps": [{"step": "N2H4(g) → N2H4*", "times": "9/2", "rev-vdW-DF2": [-1.96, 0.0, 5.2, 5.1, 5.1], "r²SCAN+rVV10": [-2.23, 0.0, 5.2, 5.1, 5.1], "optB88-vdW": [-1.9, 0.0, 5.2, 5.1, 5.1], "RPBE": [-1.03, 0.0, 5.2, 5.1, 5.1]}, {"step": "N2H4* → NH2NH* + H*", "times": "9/2", "rev-vdW-DF2": [-0.38, 0.66, 8.0, 8.9, 9.5], "r²SCAN+rVV10": [-0.48, 0.71, 7.4, 8.4, 9.2], "optB88-vdW": [-0.36, 0.69, 7.7, 8.7, 9.3], "RPBE": [-0.25, 0.7, 7.6, 8.6, 9.3], "bonds_at_the_saddle": "N–H 1.49 Å", "log10_prefactor": 14.7}, {"step": "NH2NH* → NHNH* + H*", "times": "9/2", "rev-vdW-DF2": [-0.85, 0.7, 7.4, 8.4, 9.1], "r²SCAN+rVV10": [-0.95, 0.71, 7.3, 8.4, 9.1], "optB88-vdW": [-0.79, 0.76, 6.8, 7.9, 8.7], "RPBE": [-0.74, 0.8, 6.3, 7.5, 8.4], "bonds_at_the_saddle": "N–H 1.39 Å", "log10_prefactor": 14.6}, {"step": "NHNH* → 2 NH*", "times": "9/2", "rev-vdW-DF2": [-0.54, 0.55, 8.4, 9.3, 9.9], "r²SCAN+rVV10": [-0.63, 0.62, 7.6, 8.6, 9.4], "optB88-vdW": [-0.51, 0.51, 8.8, 9.6, 10.2], "RPBE": [-0.46, 0.55, 8.4, 9.3, 9.9], "bonds_at_the_saddle": "N–N 2.04 Å", "log10_prefactor": 14.1}, {"step": "NH* → H* + N*", "times": "9", "rev-vdW-DF2": [0.27, 1.15, 2.8, 4.6, 5.9], "r²SCAN+rVV10": [0.26, 1.22, 2.0, 4.0, 5.4], "optB88-vdW": [0.3, 1.16, 2.7, 4.5, 5.8], "RPBE": [0.26, 1.09, 3.4, 5.1, 6.3], "bonds_at_the_saddle": "N–H 1.43 Å", "log10_prefactor": 14.7}, {"step": "C* + N* → CN*", "times": "9", "rev-vdW-DF2": [0.03, 1.57, -4.4, -1.4, 0.6], "r²SCAN+rVV10": [0.06, 1.68, -5.6, -2.4, -0.2], "optB88-vdW": [-0.06, 1.44, -2.9, -0.2, 1.7], "RPBE": [0.01, 1.53, -3.9, -1.0, 1.0], "bonds_at_the_saddle": "C–N 2.01 Å", "log10_prefactor": 12.4}, {"step": "CN* + H* → HCN*", "times": "9", "rev-vdW-DF2": [0.0, 0.71, 5.2, 6.6, 7.5], "r²SCAN+rVV10": [0.14, 0.79, 4.3, 5.8, 6.9], "optB88-vdW": [-0.03, 0.71, 5.2, 6.5, 7.5], "RPBE": [-0.03, 0.72, 5.2, 6.5, 7.5], "bonds_at_the_saddle": "C–H 1.44 Å", "log10_prefactor": 12.8}, {"step": "HCN* → HCN(g)", "times": "9", "rev-vdW-DF2": [2.28, 2.28, -6.6, -2.4, 0.5], "r²SCAN+rVV10": [2.52, 2.52, -9.1, -4.5, -1.3], "optB88-vdW": [2.14, 2.14, -5.0, -1.2, 1.6], "RPBE": [1.49, 1.49, 1.9, 4.6, 6.4], "log10_prefactor": 17.6}, {"step": "2 H* → H2*, with no saddle by assumption", "times": "9/2", "values": "as above"}, {"step": "H2* → H2(g)", "times": "9/2", "values": "as above"}]}]}, "competing_reactions": {"fastest_steps_of_each_reactant_and_ligand": {"Ir(acac)3*": [{"step": "Ir(acac)3* → Ir(CH3C(O)CHC(CH2)O)(acac)2* + H*", "values": "as above"}, {"step": "Ir(acac)3* → Ir(acac)2* + acac*", "note": "Its top is the highest of several saddles.", "rev-vdW-DF2": [-2.32, -4.4, -1.4, 0.7], "r²SCAN+rVV10": [-2.56, 1.71, -5.0, -1.9, 0.3], "optB88-vdW": [-2.05, 1.65, -4.3, -1.3, 0.8], "RPBE": [-1.36, 1.84, -6.3, -3.0, -0.6], "bonds_at_the_saddle": "Ir–O 2.07 Å", "log10_prefactor": 13.1}, {"step": "Ir(acac)3* → Ir(acac)3(g)", "rev-vdW-DF2": [3.12, 3.12, -10.8, -5.0, -1.0], "r²SCAN+rVV10": [3.92, 3.92, -19.4, -12.1, -7.0], "optB88-vdW": [3.13, 3.13, -11.0, -5.2, -1.1], "RPBE": [-0.43, 0.0, 13.0, 13.1, 13.1], "log10_prefactor": 22.4}], "N2H4*": [{"step": "N2H4* → 2 NH2*", "rev-vdW-DF2": [-2.11, 0.26, 11.2, 11.6, 11.8], "r²SCAN+rVV10": [-2.27, 0.35, 10.2, 10.8, 11.2], "optB88-vdW": [-2.13, 0.22, 11.6, 11.9, 12.2], "RPBE": [-2.05, 0.23, 11.5, 11.9, 12.1], "bonds_at_the_saddle": "N–N 1.86 Å", "log10_prefactor": 13.9}, {"step": "N2H4* → NH2NH* + H*", "values": "as above"}, {"step": "acac* + N2H4* → Hacac* + NH2NH*", "rev-vdW-DF2": [-0.26, 5.8, 7.2, 8.1], "r²SCAN+rVV10": [-0.29, 0.97, 4.2, 5.8, 7.0], "optB88-vdW": [-0.24, 0.74, 6.6, 7.8, 8.6], "RPBE": [-0.09, 0.69, 7.2, 8.3, 9.1], "bonds_at_the_saddle": "N–H 1.39 Å, O–H 1.15 Å", "log10_prefactor": 14.4}, {"step": "N2H4* → N2H4(g)", "rev-vdW-DF2": [1.96, 1.96, -2.6, 0.9, 3.3], "r²SCAN+rVV10": [2.23, 2.23, -5.4, -1.4, 1.3], "optB88-vdW": [1.9, 1.9, -2.0, 1.4, 3.7], "RPBE": [1.03, 1.03, 7.3, 9.0, 10.2], "log10_prefactor": 18.1}], "acac*": [{"step": "acac* → CH3C(CH)O* + CH3CO*", "values": "as above"}, {"step": "acac* → CH3C(O)CHC(CH2)O* + H*", "rev-vdW-DF2": [-0.56, 0.52, 7.8, 8.6, 9.1], "r²SCAN+rVV10": [-0.78, 0.38, 9.3, 9.8, 10.2], "optB88-vdW": [-0.48, 0.62, 6.8, 7.7, 8.4], "RPBE": [-0.16, 0.88, 4.0, 5.4, 6.4], "bonds_at_the_saddle": "C–H 1.34 Å", "log10_prefactor": 13.1}, {"step": "acac* + N2H4* → Hacac* + NH2NH*", "values": "as above"}]}, "the_precursor_alone": {"about": "One dose and purge of the precursor on the clean face at 400 °C, in rev-vdW-DF2's simulation.", "gases_given_off_less_taken_up_per_nm2": {"H2(g)": 5.7, "CO(g)": 2.4, "H2O(g)": 0.9, "Ir(acac)3(g)": -0.62, "CO2(g)": 0.23}, "left_on_each_nm2": {"C*": 6.7}, "one_of_its_routes": "Ir(acac)3(g) → Ir(s) + 4 CO(g) + 17/2 H2(g) + 2 H2O(g) + 11 C*", "steps": [{"step": "Ir(acac)3(g) → Ir(acac)3*", "values": "as above"}, {"step": "Ir(acac)3* → Ir(CH3C(O)CHC(CH2)O)(acac)2* + H*", "values": "as above"}, {"step": "Ir(CH3C(O)CHC(CH2)O)(acac)2* → Ir(acac)2* + CH3C(O)CHC(CH2)O*", "values": "as above"}, {"step": "Ir(acac)2* → Ir(acac)* + acac*", "values": "as above"}, {"step": "Ir(acac)* → Ir(CH3C(O)CHC(CH2)O)* + H*", "values": "as above"}, {"step": "Ir(CH3C(O)CHC(CH2)O)* → Ir* + CH3C(O)CHC(CH2)O*", "values": "as above"}, {"step": "CH3C(O)CHC(CH2)O* → CH2C(O)CHC(CH2)O* + H*", "times": "2", "values": "as above"}, {"step": "CH2C(O)CHC(CH2)O* → CH2C(O)CHC(CH)O* + H*", "times": "2", "values": "as above"}, {"step": "acac* → CH3C(CH)O* + CH3CO*", "values": "as above"}, {"step": "CH2C(O)CHC(CH)O* → CHC(O)CHC(CH)O* + H*", "times": "2", "values": "as above"}, {"step": "CHC(O)CHC(CH)O* → CHC(O)CC(CH)O* + H*", "times": "2", "values": "as above"}, {"step": "CHC(O)CC(CH)O* → CHC(O)CCO* + CH*", "times": "2", "values": "as above"}, {"step": "CHC(O)CCO* → CHC(C)O* + CO*", "times": "2", "values": "as above"}, {"step": "CH3C(CH)O* → CH3CCH* + O*", "values": "as above"}, {"step": "CHC(C)O* → CCO* + CH*", "times": "2", "values": "as above"}, {"step": "CH3CCH* → CH2CCH* + H*", "values": "as above"}, {"step": "CH2CCH* → CHCCH* + H*", "values": "as above"}, {"step": "CH3CO* → CH3C* + O*", "values": "as above"}, {"step": "CHCCH* → CHC* + CH*", "values": "as above"}, {"step": "CCO* → CO* + C*", "times": "2", "values": "as above"}, {"step": "CH3C* → CH2C* + H*", "values": "as above"}, {"step": "CH2C* → CHC* + H*", "values": "as above"}, {"step": "CHC* → CH* + C*", "times": "2", "values": "as above"}, {"step": "CO* → CO(g)", "times": "4", "values": "as above"}, {"step": "CH* → C* + H*", "times": "7", "values": "as above"}, {"step": "2 H* → H2*, with no saddle by assumption", "times": "17/2", "values": "as above"}, {"step": "H2* → H2(g)", "times": "17/2", "values": "as above"}, {"step": "Ir* → Ir(s)", "values": "as above"}, {"step": "H* + O* → OH*", "times": "4", "rev-vdW-DF2": [-0.02, 5.0, 6.5, 7.5], "r²SCAN+rVV10": [-0.02, 0.93, 3.8, 5.5, 6.7], "optB88-vdW": [-0.04, 0.86, 4.6, 6.1, 7.2], "RPBE": [-0.07, 0.84, 4.8, 6.2, 7.3], "bonds_at_the_saddle": "O–H 1.40 Å", "log10_prefactor": 13.6}, {"step": "2 OH* → H2O* + O*", "times": "2", "rev-vdW-DF2": [0.47, 0.47, 9.8, 10.8, 11.4], "r²SCAN+rVV10": [0.59, 0.59, 8.5, 9.7, 10.6], "optB88-vdW": [0.47, 0.47, 9.8, 10.8, 11.3], "RPBE": [0.35, 0.35, 10.9, 11.2, 11.5], "bonds_at_the_saddle": "O–H 1.22 Å, H–O 1.22 Å", "log10_prefactor": 14.9}, {"step": "H2O* → H2O(g)", "times": "2", "rev-vdW-DF2": [0.56, 0.56, 9.5, 10.3, 10.9], "r²SCAN+rVV10": [0.72, 0.72, 7.8, 9.0, 9.7], "optB88-vdW": [0.56, 0.56, 9.5, 10.3, 10.9], "RPBE": [0.14, 0.14, 13.0, 13.1, 13.1], "log10_prefactor": 15.3}]}, "by_thermodynamics": {"about": "Each reactant's most favourable overall reaction by itself or with the film, whatever its rate, among the calculated solids and this network's gases, by rev-vdW-DF2's free energy at 300 °C.", "Ir(acac)3": {"reaction": "Ir(acac)3(g) → Ir(s) + 27/4 C(s) + 3 CO2(g) + 21/4 CH4(g)", "electronic energy, and free energy at 200, 300 and 400 °C with each gas at 1 bar, in eV": {"rev-vdW-DF2": [-4.68, -9.81, -10.78, -11.72], "r²SCAN+rVV10": [-4.52, -9.65, -10.61, -11.55], "optB88-vdW": [-4.56, -9.69, -10.65, -11.59], "RPBE": [-5.51, -10.64, -11.61, -12.55]}, "agreement": "The functionals agree on the sign at 300 °C, where they differ by up to 1.00 eV, or 9% of its mean size."}, "N2H4": {"reaction": "N2H4(g) → 2 H2(g) + N2(g)", "electronic energy, and free energy at 200, 300 and 400 °C with each gas at 1 bar, in eV": {"rev-vdW-DF2": [-0.21, -1.88, -2.13, -2.38], "r²SCAN+rVV10": [-0.06, -1.73, -1.98, -2.23], "optB88-vdW": [-0.34, -2.0, -2.25, -2.51], "RPBE": [-0.4, -2.07, -2.32, -2.57]}, "agreement": "The functionals agree on the sign at 300 °C, where they differ by up to 0.34 eV, or 16% of its mean size."}}, "decomposition_in_the_gas": {"method": "Single points in Gaussian bases in our DFT code, on PBE0-D3(BJ) structures, for the single steps that a search with the learned potential OrbMol-v2 found likeliest. Saddles have transition-state theory's rates, and bonds that break without one a ceiling, from rejoining at every collision. The rates are for 10 Pa of the vapour in 100 Pa of N2, and are forward ones alone, so less is lost where the products rejoin. Surfaces, chains and routes of several steps aren't counted, and can be far faster. Against 5 measured rates of silanes' and aluminium alkyls' eliminations at high pressure, the rates were off by a mean factor of 18.1 in ωB97M-V, 19.8 in PBE0-D3(BJ) and 86.0 in r²SCAN-D4. As free-energy barriers, in ωB97M-V, 8 differences between them of over 0.2 eV (0.68 on average) were 29% off, and 100% had the right sign. So ωB97M-V missed our pass mark (tenfold, with differences under 50% off and 85% right in sign). No transition metal's rate was checked, nor the slowing at low pressure. These rates aren't in the simulation.", "Ir(acac)3": {"fastest_at_400_°C": "Ir(acac)3 → Ir(acac)2 + acac", "log10 of a ceiling on the calculated channels' forward rate per second at 200, 300 and 400 °C": {"ωB97M-V": [-12.3, -6.2, -2.0], "PBE0-D3(BJ)": [-11.5, -5.6, -1.4], "r²SCAN-D4": [-12.6, -6.5, -2.2], "ωB97M(2)": [-14.3, -7.9, -3.4]}}, "N2H4": {"fastest_at_400_°C": "N2H4 → 2 NH2", "doubts": ["The total lacks N2H4 → NHNH + H2, which has no rate but may be faster."], "log10 of a ceiling on the calculated channels' forward rate per second at 200, 300 and 400 °C": {"ωB97M-V": [-16.7, -11.6, -8.0], "PBE0-D3(BJ)": [-16.1, -11.1, -7.6], "r²SCAN-D4": [-13.5, -9.0, -5.9], "ωB97M(2)": [-16.8, -11.7, -8.1], "CCSD(T)": [-15.6, -10.7, -7.3]}}}}, "simulated_growth": {"about": "Simulated every 25 °C. Growth is the metal's atoms a nm² in the last cycle, and counts from 0.15. It's unlimited, as in chemical vapour deposition, if it's over 30 or if a dose of the precursor by itself still deposits over a quarter as much after 200 to 1,900 s of it, on the shared steps, which lack any traps or routes that this cycle's add. That deposit may then still be changing, by tenfold or more. What one reactant deposits otherwise is named at about that share, and etching is a net loss of the metal. Such rates assume an endless supply of gas. Self-limited growth needn't be saturated, since the cycle may clear the residues that stop a reactant by itself. A window is where growth is self-limited, the metal's share of the deposit is within 9 at.% of the film's, the precursor doesn't go on depositing with its residues, and no foreign solid is named. One is named only if it's favoured at the end of every dose (in unlimited growth, of the precursor's), among the elements and the incomplete set of compounds, nearly all binary, that were calculated. The face also has to hold over one atom a nm² of each of its foreign elements, even if only in whole ligands, so a solid may be favoured within a window too. Of several, the one that gains most for each of its atoms is named, though another may be more stable. Wherever growth passed those tests as self-limited, up to five cycles were also run with the precursor's dose 100 times as long, and likewise with that of any co-reactant with Al or Zn. The precursor's part of a deposit is its metal, and that co-reactant's is all the rest. Unless that part was then under 4.5 atoms a nm², or under 7.5 times the usual growth, whole runs followed with the dose 10 and 100 times as long, and one that swings gives its mean. A rise from one length to the next is steep if each usual dose's length adds over 0.15 atoms a nm², and over a quarter of the usual growth. Growth doesn't count as self-limited where that part passes 45 atoms a nm² (80 for the precursor on a metal, with a co-reactant of Si or B, or with one of Al or Zn where the precursor alone deposits under 0.15) with or after a steep rise, even if it then levels off. Where the hundredfold dose gave under 45, but over 13.5 and over 22.5 times the usual growth, a dose 1,000 times as long was run too, which counts only if its own rise is steep. All those runs start from the clean face, which a longer dose can poison sooner, so a rise can be missed. The amounts are given up to 400 °C, and not for the further runs. All four functionals put every checked deposition from a halide, a carbonyl or RuO4 too far uphill, by about half of its enthalpy's mean size, so a lack of growth, or etching, may be false even where they agree.", "doubt": "The precursor's carbon has no sink in the model's main runs, so any that stays shuts the face, and limits the growth by assumption. A lack of deposition by the precursor alone, or a window's upper end, is therefore no sign that it's stable. In the other limit, if its carbon can also become graphite with no barrier, which may be too easy, the precursor alone first goes on depositing at 250 °C in rev-vdW-DF2. Only bare C atoms and chains become graphite, so any other fragments can jam the face, and delay that by over 100 K. Near or below the simulated amounts of C*, DFT's layers rebuild the face or react, so their saturation is unsure, and a real face may go on reacting.", "rev-vdW-DF2": {"outcomes": {"50 to 275 °C": "no growth of Ir, with solid C favoured", "300 to 325 °C": "no growth of Ir", "350 to 650 °C": "self-limited growth"}, "°C": [100, 150, 200, 250, 300, 350, 400], "Ir in a cycle": [0, 0, 0, 0, 0.026, 0.36, 0.42], "Ir from the precursor alone, with no sink for its carbon": [0, 0, 0, 0, 0, 0, 0], "Ir from the precursor alone, if its residues can form solids, and its carbon graphite, with no barrier": [0, 0.019, 0.036, 0.3, 3.0, 23, 130], "C left in broken ligands by its first dose": [10, 10, 8.9, 7.7, 6.7, 6.7, 6.7], "at_325_°C_where_the_cycles_give_no_growth": {"left_on_each_nm2": {"C*": 5.3}, "most_limiting_step": "C* + N* → CN*, in the dose and purge of N2H4. Its barrier on the bare face is 1.57 eV. Made ten times faster both ways, it raises the growth a few cycles later from 0.14 to 0.33, the most of 57 tried that pile up no residue. Over the last 20 of 200 more cycles the mean growth is 0.33 with that haste, and 0.14 without."}}, "r²SCAN+rVV10": {"outcomes": {"50 to 275 °C": "no growth of Ir, with solid C favoured", "300 to 350 °C": "no growth of Ir", "375 to 650 °C": "self-limited growth"}, "°C": [100, 150, 200, 250, 300, 350, 400], "Ir in a cycle": [0, 0, 0, 0, 0.0056, 0.081, 0.34], "Ir from the precursor alone, with no sink for its carbon": [0, 0, 0, 0, 0, 0, 0], "Ir from the precursor alone, if its residues can form solids, and its carbon graphite, with no barrier": [0, 0.007, 0.0057, 0.055, 0.98, 8.8, 57], "C left in broken ligands by its first dose": [8.5, 9.4, 9.3, 8.4, 7.3, 6.8, 6.8], "at_350_°C_where_the_cycles_give_no_growth": {"left_on_each_nm2": {"C*": 6.0}, "most_limiting_step": "NHNH* → NHN* + H*, in the dose and purge of N2H4. Its barrier on the bare face is 1.20 eV. Made ten times faster both ways, it raises the growth a few cycles later from 0.081 to 0.25, the most of 56 tried that pile up no residue. Over the last 20 of 200 more cycles the mean growth is 0.25 with that haste, and 0.081 without."}}, "optB88-vdW": {"outcomes": {"50 to 275 °C": "no growth of Ir, with solid C favoured", "300 °C": "self-limited growth, with solid C favoured", "325 to 650 °C": "self-limited growth"}, "°C": [100, 150, 200, 250, 300, 350, 400], "Ir in a cycle": [0, 0, 0, 0, 0.16, 0.55, 0.6], "Ir from the precursor alone, with no sink for its carbon": [0, 0, 0, 0, 0, 0, 0], "Ir from the precursor alone, if its residues can form solids, and its carbon graphite, with no barrier": [0, 0, 0.034, 0.55, 8.8, 110, 880], "C left in broken ligands by its first dose": [11, 11, 9.3, 7.7, 7.0, 6.8, 6.7], "at_275_°C_where_the_cycles_give_no_growth": {"left_on_each_nm2": {"C*": 6.5}, "most_limiting_step": "C* + N* → CN*, in the dose and purge of N2H4. Its barrier on the bare face is 1.44 eV. Made ten times faster both ways, it raises the growth a few cycles later from 0.026 to 0.2, the most of 52 tried that pile up no residue. Over the last 20 of 200 more cycles the mean growth is 0.2 with that haste, and 0.026 without."}}, "RPBE": {"outcomes": {"50 to 650 °C": "no growth of Ir"}, "°C": [100, 150, 200, 250, 300, 350, 400], "Ir in a cycle": [0, 0, 0, 0, 0, 0, 0], "Ir from the precursor alone, with no sink for its carbon": [0, 0, 0, 0, 0, 0, 0], "Ir from the precursor alone, if its residues can form solids, and its carbon graphite, with no barrier": [0, 0, 0, 0, 0, 0, 0], "C left in broken ligands by its first dose": [0, 0, 0, 0, 0, 0, 0], "at_400_°C_where_the_cycles_give_no_growth": {"left_on_each_nm2": {}}}, "rev-vdW-DF2, if every adsorbate crowds every other": {"50 to 350 °C": "no growth of Ir, with solid C favoured", "375 °C": "self-limited growth, with solid C favoured", "400 to 650 °C": "self-limited growth"}}, "one_simulated_cycle": {"about": "Cycle 3 of rev-vdW-DF2's simulation at 375 °C, on each nm². Only the largest amounts are given.", "doses": [{"dose": "Ir(acac)3", "gases_given_off_less_taken_up": {"H2(g)": 3.5, "CO(g)": 1.5, "H2O(g)": 0.51, "Ir(acac)3(g)": -0.38, "CO2(g)": 0.14}, "left_after_its_purge": {"C*": 6.7}}, {"dose": "N2H4", "gases_given_off_less_taken_up": {"N2H4(g)": -18000000, "H2(g)": 16000000, "NH3(g)": 14000000, "N2(g)": 11000000, "HCN(g)": 4.0, "CH4(g)": 0.038}, "left_after_its_purge": {"C*": 2.7}}]}, "simulated_window_up_to_400_°C": {"rev-vdW-DF2": "350 to 400 °C", "r²SCAN+rVV10": "375 to 400 °C", "optB88-vdW": "325 to 400 °C", "RPBE": "none", "agreement": "The functionals disagree on whether there is one.", "rev-vdW-DF2, if every adsorbate crowds every other": "400 °C", "rev-vdW-DF2, if the steps whose tops weren't found have no barrier": "350 to 400 °C", "what the precursor's own deposition leaves of each window if its carbon can also become graphite with no barrier": {"rev-vdW-DF2": "none", "r²SCAN+rVV10": "none", "optB88-vdW": "none"}, "caveat": "Within rev-vdW-DF2's window, a long dose of the precursor by itself favours solid C. It might go on decomposing on that solid, which the model can't show, so a real window may end far lower.", "solids_within_a_cycle": "At 375 °C rev-vdW-DF2 favours solid C after Ir(acac)3, by 0.36 eV an atom. The model keeps such atoms on top, for another dose to remove, so a real film may be less pure, or that solid.", "self-limited growth, without the window's other conditions": {"rev-vdW-DF2": "350 to 400 °C", "r²SCAN+rVV10": "375 to 400 °C", "optB88-vdW": "300 to 400 °C", "RPBE": "none"}}}